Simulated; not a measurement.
{"series": "Wet etching of SiH(SiH₃)₂–Cl, with 3 further water molecules", "what_changes": "the etchant", "about": "These values are gathered from the members' own records, and the series may have further members that aren't given here. A pair of members is compared in the methods that have both. The methods disagree on it if two put it in opposite orders, each by more than any stated margin, and it's otherwise too close to tell if one is within that margin. Signs are counted likewise. A percentage is null where the mean size is within the margin. Agreement between methods doesn't show that they're right.", "quantities": [{"quantity": "the free-energy barrier at 25 °C, in kJ/mol, as the largest rise from the separate reactants, their complex or an intermediate", "methods_and_checks": ["Each cluster is a free molecule, whose name gives the bond that breaks after a dash, or as atoms 1 and 2 of its SMILES, and one step's rate isn't a film's etch rate. The functionals' values are def2-TZVPD single points by PySCF 2.15.1, in SMD water unless another continuum is named, on B3LYP-D4's structures, which a learned potential proposed, and with B3LYP-D4's vibrations. Any CCSD(T) is Psi4 1.11's DLPNO, with MP2's correction to the basis limit and ωB97M-V's solvation. The separate reactants are the cluster alone, and the etchant with its waters, each at 1 mol/L but for water, which is pure. Every method's barrier is along the path whose top is the lowest found by ωB97M-V, though it may start from a minimum beside that path, and every method's highest free energy is on that same path, which needn't be the lowest by the other methods. These calculations missed their check against measurements. ωB97M-V's barriers are 13 kJ/mol (17%) off on average for molecules in water, and order 49 of 53 clearly different pairs rightly, but its differences are about as far off as the measured ones are large. Against films' etch rates it's 27 kJ/mol (30%) off for Si, Ge and their compounds, and 44 (54%) too low for metals' oxides. It orders only 24 of 35 clear pairs of films rightly, and wrongly makes nitride faster than silica in dilute HF, and Ge slower than Si in H₂O₂.", {"for": ["OH⁻", "H₃O⁺ (hydrolysis)", "water, helped by HF"], "about": "Water's own path also runs in such a bath, so a barrier above water's doesn't mean that this etchant slows the step."}, {"for": ["H₃O⁺ (hydrolysis)"], "about": "H₃O⁺ has to stay beside the bond, and one of its own few waters attacks, so its barrier is probably higher than in a bath. "}], "members": [{"member": "water", "note": "Associative. Its record lists a doubt.", "ωB97M-V": 27.4, "PBE0-D3(BJ)": 30.2, "r²SCAN-D4": 29.8, "LC-ωPBE-D3(BJ)": 27.7, "CCSD(T)": 36.4, "ωB97M-V in C-PCM": 34.7}, {"member": "OH⁻", "note": "Direct. Its record lists a doubt.", "ωB97M-V": 36.2, "PBE0-D3(BJ)": 40.2, "r²SCAN-D4": 36.1, "LC-ωPBE-D3(BJ)": 41.1, "CCSD(T)": 43.8, "ωB97M-V in C-PCM": 39.2}, {"member": "H₃O⁺ (hydrolysis)", "note": "Direct.", "PBE0-D3(BJ)": 107.9, "r²SCAN-D4": 105.4, "LC-ωPBE-D3(BJ)": 109.1, "CCSD(T)": 113.1, "ωB97M-V in C-PCM": 110.9}, {"member": "HF", "note": "Associative.", "ωB97M-V": 32.6, "PBE0-D3(BJ)": 37.0, "r²SCAN-D4": 32.3, "LC-ωPBE-D3(BJ)": 34.4, "CCSD(T)": 44.2, "ωB97M-V in C-PCM": 36.8}, {"member": "F⁻", "note": "Associative. Its record lists a doubt.", "ωB97M-V": 31.2, "PBE0-D3(BJ)": 38.5, "r²SCAN-D4": 32.4, "LC-ωPBE-D3(BJ)": 36.6, "CCSD(T)": 36.0, "ωB97M-V in C-PCM": 37.3}, {"member": "HF₂⁻", "note": "Associative. Its record lists a doubt.", "ωB97M-V": 37.3, "PBE0-D3(BJ)": 38.7, "r²SCAN-D4": 33.3, "LC-ωPBE-D3(BJ)": 40.4, "CCSD(T)": 44.4, "ωB97M-V in C-PCM": 36.9}, {"member": "water, helped by HF", "note": "Associative. Its record lists a doubt.", "ωB97M-V": 35.1, "PBE0-D3(BJ)": 38.9, "r²SCAN-D4": 37.6, "LC-ωPBE-D3(BJ)": 36.7, "CCSD(T)": 48.9, "ωB97M-V in C-PCM": 42.1}]}, {"quantity": "the path's highest free energy above the separate reactants at 25 °C, in kJ/mol", "methods_and_checks": ["Each cluster is a free molecule, whose name gives the bond that breaks after a dash, or as atoms 1 and 2 of its SMILES, and one step's rate isn't a film's etch rate. The functionals' values are def2-TZVPD single points by PySCF 2.15.1, in SMD water unless another continuum is named, on B3LYP-D4's structures, which a learned potential proposed, and with B3LYP-D4's vibrations. Any CCSD(T) is Psi4 1.11's DLPNO, with MP2's correction to the basis limit and ωB97M-V's solvation. The separate reactants are the cluster alone, and the etchant with its waters, each at 1 mol/L but for water, which is pure. Every method's barrier is along the path whose top is the lowest found by ωB97M-V, though it may start from a minimum beside that path, and every method's highest free energy is on that same path, which needn't be the lowest by the other methods. These calculations missed their check against measurements. ωB97M-V's barriers are 13 kJ/mol (17%) off on average for molecules in water, and order 49 of 53 clearly different pairs rightly, but its differences are about as far off as the measured ones are large. Against films' etch rates it's 27 kJ/mol (30%) off for Si, Ge and their compounds, and 44 (54%) too low for metals' oxides. It orders only 24 of 35 clear pairs of films rightly, and wrongly makes nitride faster than silica in dilute HF, and Ge slower than Si in H₂O₂.", {"for": ["OH⁻", "H₃O⁺ (hydrolysis)", "water, helped by HF"], "about": "Water's own path also runs in such a bath, so a barrier above water's doesn't mean that this etchant slows the step."}, {"for": ["H₃O⁺ (hydrolysis)"], "about": "H₃O⁺ has to stay beside the bond, and one of its own few waters attacks, so its barrier is probably higher than in a bath. "}], "members": [{"member": "water", "ωB97M-V": 27.4, "PBE0-D3(BJ)": 30.2, "r²SCAN-D4": 29.8, "LC-ωPBE-D3(BJ)": 27.7, "CCSD(T)": 36.4, "ωB97M-V in C-PCM": 34.7}, {"member": "OH⁻", "ωB97M-V": 36.2, "PBE0-D3(BJ)": 40.2, "r²SCAN-D4": 36.1, "LC-ωPBE-D3(BJ)": 41.1, "CCSD(T)": 43.8, "ωB97M-V in C-PCM": 39.2}, {"member": "H₃O⁺ (hydrolysis)", "PBE0-D3(BJ)": 107.9, "r²SCAN-D4": 105.4, "LC-ωPBE-D3(BJ)": 109.1, "CCSD(T)": 113.1, "ωB97M-V in C-PCM": 110.9}, {"member": "HF", "ωB97M-V": 32.6, "PBE0-D3(BJ)": 37.0, "r²SCAN-D4": 32.3, "LC-ωPBE-D3(BJ)": 34.4, "CCSD(T)": 44.2, "ωB97M-V in C-PCM": 36.8}, {"member": "F⁻", "ωB97M-V": 31.2, "PBE0-D3(BJ)": 38.5, "r²SCAN-D4": 32.4, "LC-ωPBE-D3(BJ)": 36.6, "CCSD(T)": 36.0, "ωB97M-V in C-PCM": 37.3}, {"member": "HF₂⁻", "ωB97M-V": 37.3, "PBE0-D3(BJ)": 38.7, "r²SCAN-D4": 33.3, "LC-ωPBE-D3(BJ)": 40.4, "CCSD(T)": 44.4, "ωB97M-V in C-PCM": 36.9}, {"member": "water, helped by HF", "ωB97M-V": 35.1, "PBE0-D3(BJ)": 38.9, "r²SCAN-D4": 37.6, "LC-ωPBE-D3(BJ)": 36.7, "CCSD(T)": 48.9, "ωB97M-V in C-PCM": 42.1}]}, {"quantity": "the free energy of the whole reaction with the neutral reagent, between separate molecules with no explicit water at 25 °C, in kJ/mol", "methods_and_checks": ["Each cluster is a free molecule, whose name gives the bond that breaks after a dash, or as atoms 1 and 2 of its SMILES, and one step's rate isn't a film's etch rate. The functionals' values are def2-TZVPD single points by PySCF 2.15.1, in SMD water unless another continuum is named, on B3LYP-D4's structures, which a learned potential proposed, and with B3LYP-D4's vibrations. Any CCSD(T) is Psi4 1.11's DLPNO, with MP2's correction to the basis limit and ωB97M-V's solvation. The separate reactants are the cluster alone, and the etchant with its waters, each at 1 mol/L but for water, which is pure.", "Against eight measured equilibria, ωB97M-V's net reactions are 28 kJ/mol (109%) too favourable for the four in which HF replaces a borate's OH, and 6 (47%) off on average for the rest.", {"for": ["HF"], "about": "Against the NBS tables (Wagman et al., J. Phys. Chem. Ref. Data 11, Suppl. 2, 1982), ωB97M-V in SMD hydrates a lone HF 14 kJ/mol (43%) too weakly, and a water 4 kJ/mol (16%) too strongly, which by itself makes the side with HF too high."}], "members": [{"member": "water", "ωB97M-V": 16.6, "PBE0-D3(BJ)": 21.3, "r²SCAN-D4": 15.0, "LC-ωPBE-D3(BJ)": 17.7, "CCSD(T)": 18.2, "ωB97M-V in C-PCM": 10.4}, {"member": "HF", "ωB97M-V": -15.4, "PBE0-D3(BJ)": -7.7, "r²SCAN-D4": -17.1, "LC-ωPBE-D3(BJ)": -12.8, "CCSD(T)": -13.3, "ωB97M-V in C-PCM": -18.8}], "agreement": {"margin": 4.0, "all methods": {"on_each_member's_sign": {"agree": 2, "disagree": 0}, "on_each_pair's_order": {"agree": 1, "disagree": 0}}, "PBE0-D3(BJ) against ωB97M-V": {"on_each_member's_sign": {"agree": 2, "disagree": 0}, "on_each_pair's_order": {"agree": 1, "disagree": 0}, "mean_difference": 6.2, "mean_absolute_difference_as_percent_of_the_mean_size": 38.7, "mean_absolute_difference_in_changes_between_members_as_percent_of_their_mean_size": 9.4}, "r²SCAN-D4 against ωB97M-V": {"on_each_member's_sign": {"agree": 2, "disagree": 0}, "on_each_pair's_order": {"agree": 1, "disagree": 0}, "mean_difference": -1.65, "mean_absolute_difference_as_percent_of_the_mean_size": 10.3, "mean_absolute_difference_in_changes_between_members_as_percent_of_their_mean_size": 0.3}, "LC-ωPBE-D3(BJ) against ωB97M-V": {"on_each_member's_sign": {"agree": 2, "disagree": 0}, "on_each_pair's_order": {"agree": 1, "disagree": 0}, "mean_difference": 1.85, "mean_absolute_difference_as_percent_of_the_mean_size": 11.6, "mean_absolute_difference_in_changes_between_members_as_percent_of_their_mean_size": 4.7}, "CCSD(T) against ωB97M-V": {"on_each_member's_sign": {"agree": 2, "disagree": 0}, "on_each_pair's_order": {"agree": 1, "disagree": 0}, "mean_difference": 1.85, "mean_absolute_difference_as_percent_of_the_mean_size": 11.6, "mean_absolute_difference_in_changes_between_members_as_percent_of_their_mean_size": 1.6}, "ωB97M-V in C-PCM against ωB97M-V": {"on_each_member's_sign": {"agree": 2, "disagree": 0}, "on_each_pair's_order": {"agree": 1, "disagree": 0}, "mean_difference": -4.8, "mean_absolute_difference_as_percent_of_the_mean_size": 30.0, "mean_absolute_difference_in_changes_between_members_as_percent_of_their_mean_size": 8.8}}}]}